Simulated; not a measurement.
{"formula": "K2Mg2SeS2", "space_group": "C2/m", "property": "orbital make-up of the electronic states", "method": {"name": "r²SCAN+rVV10, with Löwdin's projections of the states", "program": "our DFT code", "known_error": "In our tests on 61 crystals, our DFT code and VASP agreed within 0.05 eV on a centre and 1 point on a share nine times in ten, but another choice of orbitals often changes a share by 10 to 60% of itself, and typically moves a centre by 0.1 eV, or by 0.3 for an early metal's d and 0.7 for a metal's p."}, "notes": ["Our DFT code projects the states on free atoms' orbitals, made orthogonal by Löwdin's method, and our own script averages over energy, so counts and shares are approximate.", "A shell's centre is the mean energy of the middle 80% of its filled states, over all its element's atoms, and its marks are the means around their 10% and 90% points. Its count includes its share of the bonds, so a formally empty shell has one too.", "Energies are from the valence-band top, and states are counted down to −17 eV. A shell may have gaps between its marks, so its centre is a mean and needn't be a level. Weight in a distant band can pull a mark far out, and the centre too.", "The shares of the highest filled and the lowest empty state are means over any states that are degenerate with them. Those within 0.3 eV can differ, since a flatter band nearby can outweigh that state.", "These states are calculated without spin–orbit coupling, which would split Se 4p.", "The remaining notes are on the crystal's structure and ground state.", "The gap in r²SCAN+rVV10 is typically 20 to 30% too narrow, by our tests."], "caution": "Some of these results are doubtful; see the notes after them.", "values": {"filled_shells": {"K 3p": {"electrons_per_atom": 6.0, "centre_eV": -13.83, "lower_mark_eV": -14.0, "upper_mark_eV": -13.7}, "Se 4p": {"electrons_per_atom": 5.5, "centre_eV": -1.49, "lower_mark_eV": -3.2, "upper_mark_eV": -0.4}, "S 3p": {"electrons_per_atom": 5.4, "centre_eV": -2.46, "lower_mark_eV": -3.9, "upper_mark_eV": -1.5}}, "shares_within_0.3_eV_of_the_valence_band_top_percent": {"Se 4p": 95, "S 3p": 2, "the rest": 3}, "shares_within_0.3_eV_of_the_conduction_band_bottom_percent": {"S 3p": 3, "Se 4p": 1, "the rest": 96}, "shares_of_the_highest_filled_state_percent": {"Se 4p": 96, "S 3p": 2, "the rest": 2}, "shares_of_the_lowest_empty_state_percent": {"S 3p": 1, "the rest": 99}}, "structure": {"cell": {"a": 13.903, "b": 4.053, "c": 8.061, "beta": 124.34}, "sites": [["K", "4i", 0.4417, 0, 0.2377], ["Mg", "4i", 0.1973, 0, 0.317], ["Se", "2a", 0, 0, 0], ["S", "4i", 0.1826, 0, 0.6131]], "relaxed_in": "r²SCAN+rVV10", "starting_structure": "a calculated one from the Alexandria database"}, "ground_state": {"method": "r²SCAN+rVV10", "program": "our DFT code", "energy_above_hull_meV_per_atom": 42, "magnetic_order": "none"}, "notes_on_the_results": {"notes": ["The highest energy at which K 3p holds most of the states is −13.65 eV, and the next band begins 0.90 eV above that.", "The rest of the states lies in shells that aren't named, such as most elements' outer s, or in no orbital, as between the atoms. At the conduction-band bottom it is so large that the named shells are a poor description. Most metals' empty p shells aren't projected on, so their neighbours' counts and shares take in part of that weight."]}, "run_times": {"this_property": ["Our DFT code, r²SCAN+rVV10 single point with density of states (7 atoms, 7×7×7 k-mesh, 15×15×15 k-mesh for the density of states): 22 s on 16 vCPUs (AMD EPYC)."]}}